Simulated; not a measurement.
{"material": "amorphous Si₀.₇Ge₀.₃O₂ on Si", "family": "amorphous insulators on silicon, germanium and other cubic channels", "design": {"channel": "Si", "host": "Si", "guest": "Ge", "share": 0.3, "nitrogen": 0}, "what": "one periodic stack of amorphous Si₀.₇Ge₀.₃O₂ and Si(001), with two interfaces", "formula": "Ge13O102Si118", "method": "A stack is periodic, with two abrupt interfaces on Si(001), and has no native oxide, interlayer, hydrogen or fixed charge. The insulator has just enough extra anions to take the electrons of the faces' cut bonds. The insulator was melted and quenched between the faces by the learned potential PET-MAD, with every mass set to 25 u, under restraints that keep the channel whole, its back bonds free of anions, the anions apart and the film unpolarised. Then r²SCAN relaxed it for up to about eight steps at one k-point, with the channel's inner planes held, and lined up the two sides by the potentials at their atoms. The insulator's edges are medians over 6 cells of the glass alone, which PET-MAD quenched and r²SCAN relaxed. They are from PBE0 with 1/ε∞ of exact exchange, in one snapshot of PET-MAD's zero-point and 300 K vibrations. The channel's edges are HSE06's at r²SCAN's lattice, with the valence edge raised as spin–orbit coupling raises r²SCAN's. The code is our DFT code, but for the channel's lattice and spin–orbit shift and the glass's ε∞, which are VASP's.", "check_against_measurements": {"summary": "This method failed its check, against internal photoemission from one group on 12 channels and photoemission from seven groups on silicon. Between channels, a change in the insulator's conduction edge over the channel's valence edge was 0.68 eV off (root mean square), where 0.5 was allowed and predicting no change gives 0.70. A change of insulator was 0.69 eV off for electrons, against 0.64, and 0.87 for holes, against 0.92. Without silica, both were about twice as far off as predicting no change. Against internal photoemission, the conduction edges of insulators other than silica lay 0.5 eV too low on silicon, on average, and 0.5 eV too high on germanium. Barriers for holes were 0.7 eV too high on average, and Al₂O₃'s and HfO₂'s on silicon 0.9 to 2.3 eV too high. Nine of the alloy channels weren't compared, SiGe among them. The channel's gap, which the barrier for electrons subtracts, is unchecked, as are the density, the permittivity and the bonds.", "properties": {}}, "caveats": ["The potential feels no long-range field, and it sets where the ions near the interface end up, and so the interface's dipole. Melting eight pairs again in r²SCAN moved their mean barriers by up to 0.7 eV, and the standard errors leave that out.", "A stack has a gap if r²SCAN gives it over 0.3 eV at its one k-point. The others are averaged in, and the mean is unsound if they are the majority.", "By our own rule, a cell is partly crystallised if its cations' strongest Bragg peak is over half a perfect crystal's. Glassy ones have 0.15 to 0.4 of it, and some lie between.", "The hybrid's gaps of these glasses can miss those of real films by about 2 eV either way. Silica's is 9.9 eV against a measured 8.9 (Afanas'ev and Stesmans, 2000)."], "against_photoemission": "This very pair wasn't compared. In the check's SiO₂ on Si, the insulator's conduction edge over the channel's valence edge is 0.11 eV below the median of 3 series of measurements (whose values span 0.2 eV), and the barrier for holes is 1.13 eV above the median of 5 series of measurements (whose values span 0.5 eV). This design may miss by another amount.", "this_stack": {"electron_barrier_ev": 1.68, "hole_barrier_ev": 5.358, "r2scan_gap_at_one_k_point_ev": 0.149}, "mean_of_all_stacks": {"electron_barrier_ev": 2.339, "hole_barrier_ev": 4.699, "percent_with_a_gap": 60.0}, "partly_crystallised": false, "strongest_bragg_peak_of_the_cations": 0.198, "mean_atom_of_the_channel_faces": {"bonds_to_insulator_anions": 2.188, "bonds_to_insulator_cations": 0.0, "bonds_along_the_face": 0.0, "share_with_under_four_bonds": 0.0}, "largest_force_left_ev_angstrom": 0.129, "quench_ps": 13.8, "structure_from_learned_potential": {"lattice_angstrom": [[10.88, 0.0, 0.0], [0.0, 10.88, 0.0], [0.0, 0.0, 32.09]], "sites_fractional": [["Si", 0.9768, 0.9945, 0.4165], ["Si", 0.2605, 0.2697, 0.4281], ["Si", 0.0185, 0.5871, 0.4459], ["Si", 0.2314, 0.748, 0.4097], ["Si", 0.5106, 0.0125, 0.4253], ["Si", 0.7239, 0.2148, 0.4306], ["Si", 0.4666, 0.4797, 0.4305], ["Si", 0.8226, 0.7591, 0.4451], ["Si", 0.1188, 0.3732, 0.3836], ["Si", 0.3696, 0.1267, 0.3838], ["Si", 0.1146, 0.8856, 0.3736], ["Si", 0.3715, 0.6141, 0.3799], ["Si", 0.6235, 0.3759, 0.3904], ["Si", 0.856, 0.1256, 0.3786], ["Si", 0.6207, 0.8684, 0.3834], ["Si", 0.8791, 0.6261, 0.3857], ["Si", 0.9959, 0.2493, 0.3405], ["Si", 0.253, 0.0058, 0.3378], ["Si", 0.9933, 0.7467, 0.3377], ["Si", 0.2431, 0.4909, 0.339], ["Si", 0.5013, 0.2525, 0.3421], ["Si", 0.7387, 0.9919, 0.3384], ["Si", 0.4986, 0.7461, 0.3401], ["Si", 0.7486, 0.4979, 0.3439], ["Si", 0.125, 0.125, 0.2967], ["Si", 0.375, 0.375, 0.2967], ["Si", 0.125, 0.625, 0.2967], ["Si", 0.375, 0.875, 0.2967], ["Si", 0.625, 0.125, 0.2967], ["Si", 0.875, 0.375, 0.2967], ["Si", 0.625, 0.625, 0.2967], ["Si", 0.875, 0.875, 0.2967], ["Si", 0.0, 0.0, 0.2543], ["Si", 0.25, 0.25, 0.2543], ["Si", 0.0, 0.5, 0.2543], ["Si", 0.25, 0.75, 0.2543], ["Si", 0.5, 0.0, 0.2543], ["Si", 0.75, 0.25, 0.2543], ["Si", 0.5, 0.5, 0.2543], ["Si", 0.75, 0.75, 0.2543], ["Si", 0.125, 0.375, 0.2119], ["Si", 0.375, 0.125, 0.2119], ["Si", 0.125, 0.875, 0.2119], ["Si", 0.375, 0.625, 0.2119], ["Si", 0.625, 0.375, 0.2119], ["Si", 0.875, 0.125, 0.2119], ["Si", 0.625, 0.875, 0.2119], ["Si", 0.875, 0.625, 0.2119], ["Si", 0.0, 0.25, 0.1695], ["Si", 0.25, 0.0, 0.1695], ["Si", 0.0, 0.75, 0.1695], ["Si", 0.25, 0.5, 0.1695], ["Si", 0.5, 0.25, 0.1695], ["Si", 0.75, 0.0, 0.1695], ["Si", 0.5, 0.75, 0.1695], ["Si", 0.75, 0.5, 0.1695], ["Si", 0.125, 0.125, 0.1271], ["Si", 0.375, 0.375, 0.1271], ["Si", 0.125, 0.625, 0.1271], ["Si", 0.375, 0.875, 0.1271], ["Si", 0.625, 0.125, 0.1271], ["Si", 0.875, 0.375, 0.1271], ["Si", 0.625, 0.625, 0.1271], ["Si", 0.875, 0.875, 0.1271], ["Si", 0.0, 0.9933, 0.0822], ["Si", 0.253, 0.2513, 0.0853], ["Si", 0.0003, 0.5005, 0.0855], ["Si", 0.2547, 0.7483, 0.0847], ["Si", 0.505, 0.9937, 0.0858], ["Si", 0.7516, 0.2495, 0.0835], ["Si", 0.501, 0.4962, 0.0837], ["Si", 0.7485, 0.7561, 0.0851], ["Si", 0.1246, 0.3764, 0.044], ["Si", 0.3896, 0.1274, 0.0463], ["Si", 0.1317, 0.8643, 0.04], ["Si", 0.3819, 0.6277, 0.042], ["Si", 0.628, 0.3741, 0.0396], ["Si", 0.869, 0.1187, 0.0403], ["Si", 0.6217, 0.8706, 0.0407], ["Si", 0.8668, 0.6219, 0.0475], ["Si", 0.026, 0.223, 0.004], ["Si", 0.2446, 0.0235, 0.0076], ["Si", 0.0848, 0.7495, 0.9772], ["Si", 0.231, 0.5216, 0.0037], ["Si", 0.5209, 0.2232, 0.9978], ["Si", 0.7239, 0.0132, 0.9968], ["Si", 0.5259, 0.7239, 0.9936], ["Si", 0.7402, 0.5222, 0.0004], ["O", 0.0952, 0.1672, 0.7663], ["O", 0.2326, 0.9645, 0.88], ["O", 0.6579, 0.4897, 0.7696], ["Si", 0.5866, 0.1211, 0.7455], ["Si", 0.3675, 0.8674, 0.4815], ["O", 0.3845, 0.3187, 0.5954], ["O", 0.178, 0.3885, 0.5506], ["O", 0.9858, 0.5467, 0.5483], ["O", 0.4596, 0.3223, 0.6834], ["Si", 0.6957, 0.0191, 0.6616], ["O", 0.2198, 0.2189, 0.4747], ["O", 0.9124, 0.6632, 0.4726], ["O", 0.3421, 0.8937, 0.6432], ["O", 0.9377, 0.7916, 0.8843], ["O", 0.0142, 0.6096, 0.8271], ["O", 0.4457, 0.7514, 0.4971], ["O", 0.4353, 0.4215, 0.897], ["Si", 0.1886, 0.9335, 0.9266], ["Si", 0.0985, 0.9343, 0.6964], ["O", 0.1802, 0.9409, 0.5858], ["Si", 0.9354, 0.0945, 0.856], ["Si", 0.2358, 0.3362, 0.5933], ["O", 0.8157, 0.2224, 0.5671], ["O", 0.7597, 0.2948, 0.9064], ["O", 0.4019, 0.5845, 0.6208], ["O", 0.1826, 0.7887, 0.9406], ["Si", 0.5598, 0.0048, 0.5749], ["O", 0.1412, 0.3886, 0.8084], ["O", 0.6635, 0.6612, 0.7066], ["Ge", 0.4259, 0.5224, 0.8548], ["Si", 0.3226, 0.9124, 0.5949], ["Si", 0.5719, 0.0143, 0.8323], ["O", 0.5996, 0.4715, 0.624], ["O", 0.7816, 0.9402, 0.9585], ["O", 0.6146, 0.8821, 0.5521], ["Si", 0.7214, 0.2366, 0.8614], ["Si", 0.1307, 0.4539, 0.6708], ["O", 0.1153, 0.607, 0.9887], ["O", 0.6297, 0.1196, 0.8625], ["O", 0.0628, 0.0475, 0.5282], ["O", 0.2423, 0.9286, 0.7108], ["O", 0.5374, 0.6375, 0.8591], ["O", 0.0227, 0.103, 0.4477], ["Si", 0.0473, 0.6934, 0.6414], ["Si", 0.1392, 0.1842, 0.658], ["Si", 0.0553, 0.431, 0.5242], ["O", 0.9367, 0.704, 0.6087], ["Si", 0.0735, 0.0225, 0.7793], ["O", 0.4273, 0.0381, 0.8316], ["O", 0.0122, 0.2446, 0.9544], ["O", 0.5923, 0.2617, 0.763], ["O", 0.0542, 0.1699, 0.8756], ["Ge", 0.8798, 0.322, 0.6943], ["O", 0.9439, 0.7708, 0.9649], ["O", 0.435, 0.5568, 0.7341], ["Ge", 0.0768, 0.1686, 0.4932], ["Si", 0.3445, 0.8393, 0.6893], ["O", 0.4115, 0.0143, 0.5747], ["O", 0.1392, 0.1289, 0.0091], ["O", 0.5937, 0.0002, 0.6246], ["Si", 0.5455, 0.6003, 0.6064], ["O", 0.0555, 0.8129, 0.671], ["O", 0.2282, 0.2892, 0.9136], ["O", 0.2027, 0.4404, 0.6277], ["O", 0.2691, 0.1854, 0.6802], ["O", 0.4915, 0.8283, 0.6989], ["O", 0.8455, 0.1993, 0.8369], ["O", 0.6229, 0.1206, 0.9837], ["O", 0.6351, 0.6183, 0.985], ["Si", 0.5884, 0.3793, 0.7942], ["Si", 0.7702, 0.223, 0.615], ["O", 0.1652, 0.679, 0.6111], ["O", 0.8125, 0.5547, 0.8871], ["O", 0.2848, 0.7043, 0.6968], ["O", 0.2035, 0.9665, 0.7958], ["O", 0.6194, 0.0308, 0.7837], ["Si", 0.6164, 0.7365, 0.8312], ["O", 0.7683, 0.2266, 0.4799], ["O", 0.8149, 0.7469, 0.5458], ["O", 0.3223, 0.5754, 0.5363], ["Ge", 0.5777, 0.6135, 0.7492], ["O", 0.3174, 0.2905, 0.7535], ["O", 0.3214, 0.8404, 0.4349], ["O", 0.138, 0.6751, 0.4409], ["O", 0.6232, 0.2361, 0.6217], ["O", 0.2807, 0.0031, 0.9591], ["O", 0.0212, 0.9487, 0.739], ["O", 0.0697, 0.0584, 0.6681], ["Ge", 0.8537, 0.4244, 0.9139], ["O", 0.2976, 0.4641, 0.9632], ["O", 0.3623, 0.7859, 0.5728], ["O", 0.0731, 0.4816, 0.477], ["Si", 0.4573, 0.6157, 0.5164], ["Si", 0.7355, 0.8545, 0.5239], ["Ge", 0.5065, 0.3412, 0.6315], ["Si", 0.3742, 0.2298, 0.7121], ["O", 0.6137, 0.116, 0.4354], ["O", 0.8066, 0.093, 0.6382], ["O", 0.9963, 0.2932, 0.515], ["O", 0.603, 0.8767, 0.8479], ["O", 0.0082, 0.4025, 0.8987], ["O", 0.6618, 0.3493, 0.8361], ["O", 0.8061, 0.9884, 0.5198], ["O", 0.4614, 0.9802, 0.4729], ["Si", 0.9484, 0.6934, 0.5579], ["Si", 0.1293, 0.9184, 0.5388], ["O", 0.4992, 0.5286, 0.4779], ["O", 0.0313, 0.564, 0.6682], ["O", 0.2188, 0.6222, 0.7722], ["O", 0.7615, 0.7048, 0.8259], ["O", 0.4543, 0.4295, 0.8104], ["O", 0.6017, 0.7183, 0.6302], ["Si", 0.3492, 0.3604, 0.9321], ["O", 0.2464, 0.9025, 0.5079], ["O", 0.6734, 0.0996, 0.7043], ["O", 0.5565, 0.7324, 0.7844], ["O", 0.4389, 0.269, 0.9583], ["O", 0.9021, 0.8856, 0.4403], ["Ge", 0.2979, 0.6447, 0.5853], ["Ge", 0.7498, 0.1395, 0.5255], ["Si", 0.618, 0.7727, 0.6771], ["O", 0.0494, 0.9791, 0.9374], ["O", 0.0488, 0.7923, 0.539], ["Ge", 0.2134, 0.2496, 0.7941], ["O", 0.7108, 0.7978, 0.4772], ["O", 0.222, 0.4754, 0.7084], ["O", 0.6022, 0.1204, 0.5462], ["O", 0.449, 0.1074, 0.7263], ["Ge", 0.9088, 0.8984, 0.9258], ["O", 0.5545, 0.6085, 0.5555], ["Ge", 0.1584, 0.5472, 0.8166], ["Si", 0.0794, 0.2749, 0.9103], ["O", 0.4629, 0.7864, 0.9565], ["O", 0.0634, 0.3134, 0.6773], ["Ge", 0.8889, 0.6652, 0.8567], ["O", 0.2726, 0.573, 0.8545], ["Ge", 0.271, 0.0542, 0.8362], ["O", 0.3661, 0.3711, 0.4388], ["O", 0.1604, 0.2138, 0.6089], ["O", 0.8422, 0.329, 0.6413], ["Si", 0.2922, 0.5914, 0.7299], ["O", 0.8283, 0.4543, 0.9669], ["O", 0.7222, 0.8794, 0.6766], ["O", 0.9785, 0.0104, 0.8173], ["O", 0.8607, 0.0177, 0.8895]]}, "structure_after_r2scan": {"lattice_angstrom": [[10.88, 0.0, 0.0], [0.0, 10.88, 0.0], [0.0, 0.0, 32.09]], "sites_fractional": [["Si", 0.9769, 0.9979, 0.4152], ["Si", 0.262, 0.2727, 0.4276], ["Si", 0.0159, 0.5908, 0.4443], ["Si", 0.2305, 0.7495, 0.4089], ["Si", 0.5132, 0.0149, 0.4249], ["Si", 0.7236, 0.2182, 0.4286], ["Si", 0.4665, 0.4824, 0.4294], ["Si", 0.821, 0.7642, 0.4431], ["Si", 0.1164, 0.3768, 0.3841], ["Si", 0.3703, 0.1278, 0.3832], ["Si", 0.1157, 0.8885, 0.3734], ["Si", 0.3714, 0.616, 0.3798], ["Si", 0.6233, 0.3791, 0.39], ["Si", 0.8557, 0.128, 0.3777], ["Si", 0.6243, 0.8658, 0.3845], ["Si", 0.8782, 0.6284, 0.3835], ["Si", 0.9968, 0.2503, 0.3401], ["Si", 0.2541, 0.0066, 0.3373], ["Si", 0.9955, 0.7493, 0.3372], ["Si", 0.2439, 0.4921, 0.339], ["Si", 0.5021, 0.2534, 0.3419], ["Si", 0.739, 0.9918, 0.3385], ["Si", 0.4997, 0.7467, 0.3401], ["Si", 0.7485, 0.4982, 0.3429], ["Si", 0.125, 0.125, 0.2967], ["Si", 0.375, 0.375, 0.2967], ["Si", 0.125, 0.625, 0.2967], ["Si", 0.375, 0.875, 0.2967], ["Si", 0.625, 0.125, 0.2967], ["Si", 0.875, 0.375, 0.2967], ["Si", 0.625, 0.625, 0.2967], ["Si", 0.875, 0.875, 0.2967], ["Si", 0.0, 0.0, 0.2543], ["Si", 0.25, 0.25, 0.2543], ["Si", 0.0, 0.5, 0.2543], ["Si", 0.25, 0.75, 0.2543], ["Si", 0.5, 0.0, 0.2543], ["Si", 0.75, 0.25, 0.2543], ["Si", 0.5, 0.5, 0.2543], ["Si", 0.75, 0.75, 0.2543], ["Si", 0.125, 0.375, 0.2119], ["Si", 0.375, 0.125, 0.2119], ["Si", 0.125, 0.875, 0.2119], ["Si", 0.375, 0.625, 0.2119], ["Si", 0.625, 0.375, 0.2119], ["Si", 0.875, 0.125, 0.2119], ["Si", 0.625, 0.875, 0.2119], ["Si", 0.875, 0.625, 0.2119], ["Si", 0.0, 0.25, 0.1695], ["Si", 0.25, 0.0, 0.1695], ["Si", 0.0, 0.75, 0.1695], ["Si", 0.25, 0.5, 0.1695], ["Si", 0.5, 0.25, 0.1695], ["Si", 0.75, 0.0, 0.1695], ["Si", 0.5, 0.75, 0.1695], ["Si", 0.75, 0.5, 0.1695], ["Si", 0.125, 0.125, 0.1271], ["Si", 0.375, 0.375, 0.1271], ["Si", 0.125, 0.625, 0.1271], ["Si", 0.375, 0.875, 0.1271], ["Si", 0.625, 0.125, 0.1271], ["Si", 0.875, 0.375, 0.1271], ["Si", 0.625, 0.625, 0.1271], ["Si", 0.875, 0.875, 0.1271], ["Si", 0.0012, 0.9932, 0.0821], ["Si", 0.2544, 0.2496, 0.0853], ["Si", 0.0051, 0.498, 0.0854], ["Si", 0.2562, 0.7473, 0.0843], ["Si", 0.5071, 0.9919, 0.0855], ["Si", 0.7528, 0.2489, 0.0834], ["Si", 0.5007, 0.4962, 0.0837], ["Si", 0.748, 0.7589, 0.0848], ["Si", 0.1276, 0.3744, 0.0432], ["Si", 0.3915, 0.1264, 0.0462], ["Si", 0.1334, 0.8648, 0.04], ["Si", 0.384, 0.6271, 0.0413], ["Si", 0.6275, 0.3729, 0.0401], ["Si", 0.8721, 0.1198, 0.0399], ["Si", 0.6227, 0.8701, 0.0388], ["Si", 0.8626, 0.6149, 0.0495], ["Si", 0.0303, 0.2212, 0.0039], ["Si", 0.2485, 0.0213, 0.0078], ["Si", 0.0895, 0.7497, 0.9774], ["Si", 0.2338, 0.521, 0.0039], ["Si", 0.5235, 0.2219, 0.9981], ["Si", 0.7278, 0.0148, 0.9973], ["Si", 0.5252, 0.7231, 0.9932], ["Si", 0.7377, 0.5206, 0.0002], ["O", 0.0998, 0.1711, 0.7686], ["O", 0.246, 0.9613, 0.88], ["O", 0.6615, 0.4893, 0.7645], ["Si", 0.5874, 0.1244, 0.7434], ["Si", 0.3666, 0.8708, 0.4803], ["O", 0.3829, 0.3254, 0.5946], ["O", 0.1757, 0.3947, 0.5498], ["O", 0.9825, 0.5513, 0.547], ["O", 0.4591, 0.3268, 0.6827], ["Si", 0.6942, 0.0257, 0.6588], ["O", 0.2213, 0.2213, 0.4742], ["O", 0.9089, 0.6663, 0.471], ["O", 0.3396, 0.899, 0.6417], ["O", 0.9405, 0.7991, 0.8826], ["O", 0.022, 0.6115, 0.8277], ["O", 0.4443, 0.7546, 0.4961], ["O", 0.4377, 0.4214, 0.8961], ["Si", 0.1983, 0.9299, 0.9267], ["Si", 0.0972, 0.9413, 0.6957], ["O", 0.1787, 0.9464, 0.5843], ["Si", 0.9425, 0.0966, 0.8563], ["Si", 0.234, 0.3426, 0.5924], ["O", 0.8131, 0.2301, 0.5654], ["O", 0.7646, 0.2991, 0.9039], ["O", 0.3993, 0.5924, 0.6197], ["O", 0.1873, 0.7854, 0.9401], ["Si", 0.5577, 0.013, 0.5722], ["O", 0.1551, 0.3903, 0.8126], ["O", 0.6638, 0.6688, 0.7048], ["Ge", 0.4354, 0.5268, 0.8554], ["Si", 0.3212, 0.9193, 0.5933], ["Si", 0.5804, 0.0169, 0.8295], ["O", 0.5965, 0.4781, 0.6238], ["O", 0.7883, 0.9443, 0.9586], ["O", 0.613, 0.89, 0.5499], ["Si", 0.7305, 0.2411, 0.8587], ["Si", 0.1307, 0.4609, 0.6699], ["O", 0.1173, 0.606, 0.9886], ["O", 0.6363, 0.1256, 0.8583], ["O", 0.0611, 0.0513, 0.5265], ["O", 0.2418, 0.9355, 0.7092], ["O", 0.5486, 0.6401, 0.8591], ["O", 0.0215, 0.1076, 0.4465], ["Si", 0.0461, 0.7003, 0.6403], ["Si", 0.1378, 0.1922, 0.6577], ["Si", 0.0531, 0.4356, 0.5228], ["O", 0.9361, 0.7078, 0.6073], ["Si", 0.0778, 0.0251, 0.7799], ["O", 0.435, 0.0391, 0.8279], ["O", 0.0125, 0.2461, 0.9541], ["O", 0.5925, 0.264, 0.7616], ["O", 0.0619, 0.1734, 0.8747], ["Ge", 0.8758, 0.3339, 0.6931], ["O", 0.9493, 0.7712, 0.9633], ["O", 0.4369, 0.5634, 0.7324], ["Ge", 0.0769, 0.1728, 0.4917], ["Si", 0.3432, 0.8451, 0.6879], ["O", 0.4093, 0.0219, 0.5731], ["O", 0.1446, 0.1279, 0.0056], ["O", 0.592, 0.0076, 0.622], ["Si", 0.5428, 0.606, 0.6054], ["O", 0.0532, 0.8208, 0.6697], ["O", 0.2325, 0.29, 0.9138], ["O", 0.2005, 0.447, 0.6266], ["O", 0.267, 0.1927, 0.6801], ["O", 0.4904, 0.8351, 0.697], ["O", 0.855, 0.2006, 0.8351], ["O", 0.6267, 0.1215, 0.9831], ["O", 0.6354, 0.617, 0.9838], ["Si", 0.5945, 0.3833, 0.7921], ["Si", 0.7692, 0.23, 0.6132], ["O", 0.1646, 0.6858, 0.6105], ["O", 0.8193, 0.559, 0.8874], ["O", 0.2838, 0.7106, 0.6966], ["O", 0.2089, 0.9692, 0.7953], ["O", 0.6254, 0.032, 0.7804], ["Si", 0.6261, 0.738, 0.8304], ["O", 0.7692, 0.236, 0.4781], ["O", 0.8141, 0.7555, 0.5447], ["O", 0.3207, 0.5808, 0.5353], ["Ge", 0.5807, 0.6169, 0.7475], ["O", 0.32, 0.2945, 0.7538], ["O", 0.3199, 0.8428, 0.4341], ["O", 0.1356, 0.6788, 0.44], ["O", 0.6221, 0.2431, 0.6203], ["O", 0.2893, 0.9982, 0.9595], ["O", 0.0237, 0.9556, 0.739], ["O", 0.068, 0.0665, 0.6679], ["Ge", 0.8587, 0.4272, 0.914], ["O", 0.3019, 0.466, 0.9629], ["O", 0.3616, 0.7929, 0.5716], ["O", 0.0707, 0.4862, 0.476], ["Si", 0.4561, 0.6188, 0.5151], ["Si", 0.735, 0.8625, 0.5222], ["Ge", 0.5049, 0.3468, 0.6308], ["Si", 0.3741, 0.235, 0.7117], ["O", 0.6174, 0.1158, 0.436], ["O", 0.8055, 0.0989, 0.6357], ["O", 0.9966, 0.2969, 0.514], ["O", 0.613, 0.88, 0.8454], ["O", 0.0128, 0.4042, 0.8986], ["O", 0.6751, 0.3543, 0.8324], ["O", 0.8048, 0.9967, 0.5181], ["O", 0.4611, 0.983, 0.4722], ["Si", 0.9465, 0.6984, 0.5563], ["Si", 0.1279, 0.9229, 0.5373], ["O", 0.4997, 0.532, 0.4769], ["O", 0.032, 0.5719, 0.6678], ["O", 0.2208, 0.6221, 0.7717], ["O", 0.7701, 0.7038, 0.8244], ["O", 0.4636, 0.4366, 0.8099], ["O", 0.5997, 0.7246, 0.6286], ["Si", 0.3537, 0.3613, 0.9325], ["O", 0.2454, 0.9065, 0.5067], ["O", 0.6717, 0.1062, 0.7015], ["O", 0.5632, 0.7322, 0.7839], ["O", 0.4439, 0.2692, 0.9578], ["O", 0.9045, 0.8885, 0.4395], ["Ge", 0.2962, 0.6523, 0.5839], ["Ge", 0.7484, 0.1481, 0.5233], ["Si", 0.6168, 0.7795, 0.6754], ["O", 0.0594, 0.9796, 0.9355], ["O", 0.0483, 0.7964, 0.5378], ["Ge", 0.2209, 0.2509, 0.7958], ["O", 0.7108, 0.8045, 0.476], ["O", 0.2243, 0.4802, 0.707], ["O", 0.6001, 0.1288, 0.5437], ["O", 0.4489, 0.1113, 0.7248], ["Ge", 0.9154, 0.9017, 0.9262], ["O", 0.5523, 0.6119, 0.5546], ["Ge", 0.1672, 0.5511, 0.8178], ["Si", 0.0837, 0.2765, 0.9108], ["O", 0.464, 0.7797, 0.9544], ["O", 0.0623, 0.3214, 0.6765], ["Ge", 0.896, 0.6686, 0.8572], ["O", 0.2849, 0.5845, 0.8534], ["Ge", 0.2794, 0.0516, 0.8365], ["O", 0.3671, 0.3735, 0.4388], ["O", 0.1597, 0.2201, 0.6086], ["O", 0.8424, 0.3352, 0.6397], ["Si", 0.2936, 0.596, 0.7291], ["O", 0.8279, 0.455, 0.9664], ["O", 0.7206, 0.8864, 0.6741], ["O", 0.9845, 0.0097, 0.8181], ["O", 0.8668, 0.0238, 0.8903]]}, "definitions": "The barrier for holes is the channel's valence edge less the insulator's, and that for electrons is the insulator's conduction edge less the channel's. By our own rule, the glass's valence edge passes over one filled level for every 20 anions, which in oxides usually puts it 0.2 to 0.7 eV under the highest, and with nitrogen can put it further. Its conduction edge passes over up to as many empty levels that are spread over fewer than ten atoms.", "run_times": ["r²SCAN and HSE06 on the channel's crystal in our DFT code (8 atoms): 26 s on 16 vCPUs (Intel Xeon).", "melt, quench and vibrations of the glass with PET-MAD, 6 runs (120 atoms): 1,180 to 2,224 s each on 4 vCPUs (AMD EPYC, Intel Xeon).", "r²SCAN relaxation of the glass in our DFT code, 6 runs (120 atoms): 95 to 246 s each on 16 vCPUs (AMD EPYC, Intel Xeon).", "levels of the glass in our DFT code, once with HSE06 and twice with dielectric-dependent PBE0, 6 runs (120 atoms): 286 to 622 s each on 16 vCPUs (AMD EPYC).", "melt and quench of the insulator on the channel with PET-MAD, 10 runs (233 atoms): 927 to 1,444 s each on 16 vCPUs (AMD EPYC).", "r²SCAN relaxation of the stack in our DFT code, 10 runs (233 atoms): 106 to 284 s each on 16 vCPUs (AMD EPYC, Intel Xeon)."]}